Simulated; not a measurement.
{"formula": "Li3BN2", "space_group": "I4_1/amd", "property": "Bader charges", "method": {"name": "r²SCAN, with Bader's analysis of the density", "program": "our DFT code", "known_error": "In our tests on over 100 crystals, our DFT code's and VASP's mean charges of an element differed by 0.01 e in the median, and by about 0.3 e at most, in perchlorates, where our DFT code's match a calculation with all the electrons."}, "notes": ["A Bader charge is not an oxidation state: in a salt it's usually smaller, and in an alloy it also counts how the atoms share the space.", "Our own script averages the atoms' charges, and gives any maximum of the density on a bond between two like atoms of a non-metal or metalloid to those atoms.", "The remaining notes are on the crystal's structure and ground state.", "The gap in r²SCAN is typically 20 to 30% too narrow, by our tests."], "structure": {"origin_choice": 2, "cell": {"a": 6.57, "c": 10.261}, "sites": [["Li", "8e", 0, 0.25, 0.0001], ["Li", "16g", 0.2752, 0.5252, 0.875], ["B", "8e", 0, 0.25, 0.2278], ["N", "16h", 0, 0.0464, 0.2233]], "relaxed_in": "r²SCAN", "starting_structure": "a calculated one from the Materials Project"}, "values": {"mean_charges_e": {"Li": 0.88, "B": 2.1, "N": -2.37}, "mean_basin_volumes_Å3": {"Li": 3.2, "B": 3.0, "N": 21.4}}, "ground_state": {"method": "r²SCAN", "program": "our DFT code", "energy_above_hull_meV_per_atom": 0, "magnetic_order": "none"}, "run_times": {"this_property": ["Our DFT code, r²SCAN single point with Bader charges (24 atoms, 200 k-points): 17 s on 4 vCPUs (AMD EPYC)."]}}